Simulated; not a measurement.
{"formula": "KInTe2", "space_group": "I4/mcm", "property": "Seebeck coefficient against doping and temperature", "of": {"carriers": "holes"}, "method": {"name": "Boltzmann equation at a constant relaxation time, on HSE06's bands with spin–orbit coupling, as our own script fitted them to its levels and r²SCAN's", "program": "The DFT code and BoltzTraP2 26.3.1", "known_error": "In our only tests with gaps over 1 eV in r²SCAN, on three oxides and TiCoSb, whose gaps reach 2.2 eV, it fell short of all 14 measured coefficients, typically by a third."}, "notes": ["BoltzTraP2 interpolated the bands from 179 k-points that symmetry leaves distinct, and misses further points near the edges by about 1 meV.", "Each mass is that of one parabolic band with as many holes and the same conductivity or Seebeck coefficient.", "The values without an axis are for grains of all orientations side by side.", "While one sign of carrier conducts, the coefficient depends on how the relaxation time changes with energy, and not on its length. The second set of values has scattering in proportion to the density of states, which in doped crystals missed measurements by more, nearly always falling short, and sometimes had the wrong sign.", "The highest power factor is sought among the dopings of 10¹⁷ to 10²¹ per cm³ that give the coefficient the carriers' own sign, and leave the Fermi level within 0.5 eV of the gap.", "Doping only moves the Fermi level in the static crystal's bands, which is crude at 10²¹ per cm³. Phonon drag and polarons are left out, and whether the crystal can be so doped or so heated isn't calculated.", "The remaining notes are on the crystal's structure and ground state.", "The gap in r²SCAN+rVV10 is typically 20 to 30% too narrow, by our tests.", "With spin–orbit coupling a gap in r²SCAN+rVV10 is usually too narrow, so it needn't be nearer the real one than the gap without."], "caution": "Some of these results are doubtful; see the notes after them.", "structure": {"cell": {"a": 8.603, "c": 7.329}, "sites": [["K", "4a", 0, 0, 0.25], ["In", "4b", 0, 0.5, 0.25], ["Te", "8h", 0.1769, 0.6769, 0]], "relaxed_in": "r²SCAN+rVV10", "starting_structure": "a measured one from the Crystallography Open Database"}, "values": {"net_doping_per_cm3": [1e+18, 1e+19, 1e+20, 1e+21], "seebeck_coefficient_microvolt_per_K": {"300 K": [582, 385, 193, 51], "600 K": [662, 464, 268, 94], "900 K": [706, 508, 311, 124]}, "seebeck_coefficient_with_scattering_by_density_of_states_microvolt_per_K": {"300 K": [549, 353, 168, 32], "600 K": [630, 432, 238, 66], "900 K": [670, 473, 276, 89]}, "seebeck_coefficient_by_axis_microvolt_per_K": {"a": {"300 K": [576, 378, 187, 49], "600 K": [655, 457, 262, 91], "900 K": [701, 503, 306, 123]}, "c": {"300 K": [596, 399, 206, 54], "600 K": [673, 475, 278, 97], "900 K": [713, 515, 317, 126]}}, "conductivity_over_relaxation_time_1e18_per_ohm_m_s": {"300 K": [0.029, 0.28, 2.8, 25], "600 K": [0.026, 0.26, 2.6, 24], "900 K": [0.025, 0.25, 2.4, 22]}, "conductivity_over_relaxation_time_by_axis_1e18_per_ohm_m_s": {"a": {"300 K": [0.029, 0.29, 2.7, 22], "600 K": [0.025, 0.25, 2.5, 22], "900 K": [0.023, 0.23, 2.3, 20]}, "c": {"300 K": [0.028, 0.28, 2.8, 30], "600 K": [0.029, 0.29, 2.9, 29], "900 K": [0.028, 0.28, 2.8, 27]}}, "undoped_seebeck_coefficient_microvolt_per_K": {"900 K": -492}, "undoped_seebeck_coefficient_with_scattering_by_density_of_states_microvolt_per_K": {"900 K": -841}, "undoped_seebeck_coefficient_by_axis_microvolt_per_K": {"a": {"900 K": -420}, "c": {"900 K": -583}}, "undoped_conductivity_over_relaxation_time_1e18_per_ohm_m_s": {"900 K": 0.00045}, "undoped_conductivity_over_relaxation_time_by_axis_1e18_per_ohm_m_s": {"a": {"900 K": 0.00038}, "c": {"900 K": 0.0006}}, "undoped_carriers_of_each_sign_per_cm3": {"900 K": 4500000000000000.0}, "fermi_level_below_the_valence_band_top_eV": {"300 K": [-0.12, -0.06, 0.01, 0.17], "600 K": [-0.28, -0.16, -0.03, 0.16], "900 K": [-0.47, -0.29, -0.1, 0.14]}, "conductivity_mass_in_electron_masses": {"300 K": [0.99, 0.99, 1.0, 1.1], "600 K": [1.1, 1.1, 1.1, 1.2], "900 K": [1.1, 1.1, 1.2, 1.3]}, "seebeck_mass_in_electron_masses": {"300 K": [2.0, 2.0, 2.0, 1.7], "600 K": [1.8, 1.8, 1.8, 1.7], "900 K": [1.7, 1.7, 1.7, 1.6]}, "highest_power_factor_over_relaxation_time_1e10_W_per_m_K2_s": {"300 K": 11, "600 K": 25, "900 K": 37}, "doping_at_that_power_factor_per_cm3": {"300 K": 2e+20, "600 K": 4e+20, "900 K": 6e+20}, "seebeck_coefficient_at_that_power_factor_microvolt_per_K": {"300 K": 152, "600 K": 154, "900 K": 165}, "gap_of_these_bands_eV": 1.58}, "ground_state": {"method": "r²SCAN+rVV10", "program": "dft", "energy_above_hull_meV_per_atom": 0, "magnetic_order": "none"}, "notes_on_the_results": {"notes": ["The bands are r²SCAN's, corrected by a fit to HSE06's own levels at 36 k-points. Near the edges the fit misses a point that is left out of it by about 3 meV, on average.", "The bands have a gap of 1.58 eV, against a gap of 1.21 eV in r²SCAN with spin–orbit coupling.", "Within 0.3 eV of their top, the valence bands have maxima at a point near k = (0.17, 0.17, 0) (4 valleys) and at Γ (one valley, 0.04 eV lower). Here k is in the reciprocal axes of the conventional cell. Valleys with a barrier of under 15 meV between them count as one.", "The undoped values hang on the gap, and the coefficient above all on the assumption that electrons and holes have the same relaxation time. At 900 K they hold only for a perfect crystal, since a real one's defects can outnumber so few carriers. At 900 K the coefficient can be tens of μV/K off, since the sums count no state over 18 kT from the Fermi level. At 300 and 600 K the gap is too wide for the sums to give them."]}, "run_times": {"this_property": ["r²SCAN single point, 2 runs (8 atoms): 7 s (32 k-points) and 8 s (144 k-points) on 4 vCPUs.", "r²SCAN single point with band energies, 2 runs (8 atoms, 32 k-points): 5 s (bands at 12 k-points) and 12 s (bands at 37 k-points) on 4 vCPUs.", "r²SCAN+SOC single point with band energies, 3 runs (8 atoms, 32 k-points): from 8 s (bands at 23 k-points) to 40 s (bands at 74 k-points) on 16 vCPUs, summing to 78 s.", "r²SCAN+SOC single point with band energies, 3 runs (8 atoms, 32 k-points): from 12 s (bands at 6 k-points) to 14 s (bands at 7 k-points) on 4 vCPUs (Intel Xeon), summing to 39 s.", "Gaussian-process model of a hybrid's correction to the bands, 3 runs: 1 s each on 4 vCPUs (Intel Xeon), summing to 3 s.", "HSE06+SOC single point with band energies, 2 runs (8 atoms, 3×3×3 k-mesh, light settings): 76 s (bands at 12 k-points) and 2.3 min (bands at 18 k-points) on 16 vCPUs (AMD EPYC).", "BoltzTraP2, band interpolation and Boltzmann transport (8 atoms, 7 bands, 179 irreducible k-points): 6 s on 4 vCPUs (Intel Xeon).", "BoltzTraP2, band interpolation and search for valleys (8 atoms, 7 bands, 179 irreducible k-points): 5 s on 4 vCPUs (Intel Xeon).", "Together these used 84 vCPU-minutes."]}}